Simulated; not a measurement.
{"formula": "Sb2XeF16", "space_group": "P-1", "property": "Bader charges", "method": {"name": "r²SCAN+rVV10, with Bader's analysis of the density", "program": "our DFT code", "known_error": "In our tests on over 100 crystals, our DFT code's and VASP's mean charges of an element differed by 0.01 e in the median, and by about 0.3 e at most, in perchlorates, where our DFT code's match a calculation with all the electrons."}, "notes": ["Sites are numbered by element in the order of the structure's list, and are given only where an element's atoms differ by 0.05 e or more.", "A Bader charge is not an oxidation state: in a salt it's usually smaller, and in an alloy it also counts how the atoms share the space.", "Our own script averages the atoms' charges, and gives any maximum of the density on a bond between two like atoms of a non-metal or metalloid to those atoms.", "The values leave out spin–orbit coupling.", "The remaining notes are on the crystal's structure and ground state.", "In a crystal of molecules, the gap in r²SCAN+rVV10 was typically 35 to 45% narrower than by G₀W₀ in our tests.", "With spin–orbit coupling a gap in r²SCAN+rVV10 is usually too narrow, so it needn't be nearer the real one than the gap without."], "caution": "The crystal's structure or ground state is in some doubt; see the notes after the results.", "values": {"mean_charges_e": {"Sb": 3.39, "Xe": 3.46, "F": -0.64}, "charges_of_unlike_sites_e": {"F1": -0.68, "F2": -0.72, "F3": -0.71, "F4": -0.68, "F5": -0.53, "F6": -0.73, "F7": -0.71, "F8": -0.71, "F9": -0.52, "F10": -0.68, "F11": -0.68, "F12": -0.52, "F13": -0.69, "F14": -0.49, "F15": -0.53, "F16": -0.68}, "mean_basin_volumes_Å3": {"Sb": 8.3, "Xe": 11.3, "F": 14.9}}, "structure": {"cell": {"a": 8.372, "b": 8.31, "c": 9.033, "alpha": 68.71, "beta": 74.7, "gamma": 76.77}, "sites": [["Sb", "2i", 0.1035, 0.2003, 0.2437], ["Sb", "2i", 0.2747, 0.5854, 0.2535], ["Xe", "2i", 0.2653, 0.1228, 0.7029], ["F", "2i", 0.0164, 0.6959, 0.9232], ["F", "2i", 0.0087, -0.0085, 0.3223], ["F", "2i", 0.0478, 0.6878, 0.2586], ["F", "2i", 0.0588, 0.6937, 0.621], ["F", "2i", 0.1344, 0.0364, 0.9064], ["F", "2i", 0.2135, 0.4191, 0.1631], ["F", "2i", 0.1993, 0.4257, 0.4601], ["F", "2i", 0.2384, 0.1126, 0.4034], ["F", "2i", 0.2727, 0.3176, 0.7548], ["F", "2i", 0.283, 0.1198, 0.1027], ["F", "2i", 0.3317, 0.72, 0.0371], ["F", "2i", 0.3135, 0.8961, 0.6949], ["F", "2i", 0.3257, 0.7376, 0.3371], ["F", "2i", 0.4278, 0.0334, 0.823], ["F", "2i", 0.4541, 0.1721, 0.5414], ["F", "2i", 0.4859, 0.45, 0.2464]], "relaxed_in": "r²SCAN+rVV10", "starting_structure": "a calculated one from the Materials Project"}, "ground_state": {"method": "r²SCAN+rVV10", "program": "our DFT code", "energy_above_hull_meV_per_atom": 0, "magnetic_order": "none"}, "notes_on_the_results": {"notes": ["The basins leave out 5% of the cell, where the density is under 0.001 electrons per bohr³.", "The remaining notes are on the crystal's structure and ground state.", "The ground state's band edges weren't searched for again with spin–orbit coupling, so its gap with that may be too wide."]}, "run_times": {"this_property": ["Our DFT code, r²SCAN+rVV10 single point with Bader charges (38 atoms, 80 k-points): 62 s on 16 vCPUs (Intel Xeon)."]}}